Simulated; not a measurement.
{"formula": "RhSn", "space_group": "P6_3/mmc", "property": "Bader charges", "method": {"name": "r²SCAN, with Bader's analysis of the density", "program": "our DFT code", "known_error": "In our tests on over 100 crystals, our DFT code's and VASP's mean charges of an element differed by 0.01 e in the median, and by about 0.3 e at most, in perchlorates, where our DFT code's match a calculation with all the electrons."}, "notes": ["A Bader charge is not an oxidation state: in a salt it's usually smaller, and in an alloy it also counts how the atoms share the space.", "Our own script averages the atoms' charges, and gives any maximum of the density on a bond between two like atoms of a non-metal or metalloid to those atoms.", "Electrons between the atoms, as in an electride, count as an atom's unless the density has a maximum there.", "The values leave out spin–orbit coupling."], "caution": "The crystal's structure or ground state is in some doubt; see the notes after the results.", "structure": {"cell": {"a": 3.915, "c": 5.738}, "sites": [["Rh", "2a", 0, 0, 0], ["Sn", "2c", "1/3", "2/3", 0.25]], "relaxed_in": "r²SCAN", "starting_structure": "a calculated one from the Alexandria database"}, "values": {"mean_charges_e": {"Rh": -0.71, "Sn": 0.71}, "mean_basin_volumes_Å3": {"Rh": 19.4, "Sn": 18.6}}, "ground_state": {"method": "r²SCAN", "program": "our DFT code", "energy_above_hull_meV_per_atom": 11, "magnetic_order": "none"}, "notes_on_the_results": {"notes": ["The remaining notes are on the crystal's structure and ground state.", "The crystal lies 11 meV per atom above another structure of this formula, one built by analogy with a form of RhGe, in space group Pnma."]}, "run_times": {"this_property": ["Our DFT code, r²SCAN single point with Bader charges (4 atoms, 3,468 k-points): 21 s on 4 vCPUs (Intel Xeon)."]}}